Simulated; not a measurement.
{"material": "amorphous Hf₂Si₂O₅N₂", "defect": "interstitial Ag", "method": "These results are calculated by density functional theory, in the hybrid HSE06 unless a key names another functional. The film is modelled by 6 periodic cells, with no surface, which were chosen from 12 for a low energy, a wide gap and few dangling bonds. First the learned potential PET-MAD-S 1.6 quenched them from the melt at about 70 K/ps, with springs to keep hot anions from pairing. r²SCAN then aged each by keeping whichever of over 100 local disturbances lowered it, and r²SCAN+rVV10 relaxed it to zero stress. Plain r²SCAN then relaxed its atoms once more. Each site is a random hollow of a cell. The film only relaxes about the defect, and isn't melted or annealed with it, so an impurity that was there during growth may be bonded otherwise. The search can move the defect by a bond or more, and to another place at each charge. Our plane-wave PAW DFT code relaxed each charge at fixed volume and spin, first in r²SCAN (500 eV) from distorted starts and from the neighbouring charges' structures, and then in HSE06 (450 eV) from the best of those, and at some sites also from the bond that two holes make in the cell with nothing added, at Γ. Spin–orbit coupling and zero-point motion are left out. Charged cells have Kumagai and Oba's correction, and vertical levels that of Gake et al., both in our own code, with the film's dielectric constants from perturbation theory in r²SCAN, at Γ in one to three of its cells. A carrier that is trapped away from the defect gets a point charge of its own, even in a neutral cell. Where such a neutral has one pair and no spin, the defect's point charge is shifted by the dipole of the ions' moves. With a distant carrier the correction is rough, and can be off by more than the error stated below.", "known_error": "In our tests, mostly on vacancies, H and main-group guests in oxides and nitrides, a site's thermodynamic level in HSE06 moved by 0.05 eV in VASP at the same structures (root mean square), by 0.2 in a cell four times as large, and by 0.2 with 60% more starts, which moved a mean of six sites by 0.1. Most hardly moved, and a few by 1 eV or more. Those starts moved HSE06's vertical levels by 0.4 eV, and formation energies in both HSE06 and r²SCAN by 0.2, apart from two sites in Si₃N₄. Where we compared them, HSE06's gaps of such cells lay from about 1.5 eV under measured ones (SiO₂ and AlN) to about 1 over (Nb₂O₅), so whether a level near an edge is in a real film's gap isn't settled.", "check_against_measurements": "We found no measured level of an identified defect in an amorphous nitride. In HSE06, eleven vertical levels in amorphous oxides were 0.9 eV from measured absorption, photoemission and detrapping energies (root mean square), which misses our bar of 0.6, though an absorption also has the attraction that these leave out. The error in a change was 1.2 eV, against 2.1 for predicting none. HSE06's thermodynamic levels in two silicate glasses failed against redox potentials in melts: under 80% of pairs were in order, and changes were worse than predicting none. A melt compensates each charge and these cells don't, and the errors follow the defect's charge, by about 1 eV for each unit.", "definitions": "A level is the Fermi level at which two relaxed charges are equal in energy, whatever barrier lies between them. A vertical level keeps the atoms of its first charge, and has no attraction between electron and hole. Each method's edges are its own highest filled and lowest empty levels of the same cell with nothing added. They can be tail states, and they and the film's own traps can lie on the miscoordinated atoms that a fast quench leaves. U is the level at which a charge gains an electron less that at which it loses one. It is given only at sites where every carrier is on or beside the defect, and the spin on the Ag changes in both steps with no bond between anions made or broken, so its mean needn't be the difference of the mean levels. A carrier counts as spread if under about half of it lies in a sphere of 15 atoms' volume. So small a cell can't hold a shallow, hydrogen-like state. A state with no unpaired electron is spin-restricted. Some vertical levels' final states were also tried with two unpaired electrons, of parallel or opposed spins, and the lowest that is on or beside the defect counts. Each method has its own state of each charge, which is the lowest that it found before any correction, except that one with a spread carrier has to be 0.7 eV lower to count, and one with a carrier trapped elsewhere 0.5 eV. Charges that weren't tried can be lower, as the film itself can trap further carriers. A bond is any contact within 0.45 Å of the covalent radii's sum that no third atom bridges at over 80°. But two cations, or two anions, that have two N or O neighbours in common count as bonded only if they share a filled orbital near the gap. Formation energies have the Fermi level at the method's own valence edge, and exchange atoms with fcc Ag. They leave out what the glass itself gained, where undoing the defect shows a gain. If the Ag held all the change, its formal valence would be the charge. An atom's spin or share is that in its Voronoi cell. Where a state lists contacts between the film's cations, two that have an N or O neighbour in common appear only if they share a filled orbital near the gap. A real bond can be missing from that list.", "charges_tried": ["+3", "+2", "+1", "0", "−1"], "site": "1 of 6", "place_angstrom": [4.44, 2.26, 3.77], "the_host_cells_atoms_by_number_of_bonds_in_r2scan": {"Hf": {"5": 2, "6": 12, "7": 4, "8": 2}, "N": {"3": 13, "4": 7}, "O": {"2": 14, "3": 32, "4": 4}, "Si": {"4": 19, "5": 1}}, "structure_before_relaxing_made_from_the_r2scan_host": {"lattice_angstrom": [[10.863, -0.011, -0.057], [-0.015, 11.334, -0.1], [-0.055, -0.101, 10.907]], "positions_angstrom": {"Hf1": [5.56, 5.99, 1.09], "Hf2": [10.49, 3.2, 0.88], "Hf3": [9.52, 10.22, 4.13], "Hf4": [1.74, 9.05, 3.22], "Hf5": [0.62, 1.36, 3.34], "Hf6": [0.44, 8.53, 8.6], "Hf7": [5.23, 2.88, 7.37], "Hf8": [8.93, 10.75, 7.78], "Hf9": [5.59, 2.89, 0.11], "Hf10": [8.07, 7.49, 9.51], "Hf11": [2.62, 6.98, -0.05], "Hf12": [9.38, 11.02, 0.49], "Hf13": [0.85, 6.94, 5.87], "Hf14": [4.26, 0.03, 8.98], "Hf15": [10.67, 5.39, 9.51], "Hf16": [6.47, 11.1, 5.69], "Hf17": [3.27, 2.99, 2.27], "Hf18": [4.59, 8.29, 8.82], "Hf19": [2.56, 3.46, 9.36], "Hf20": [7.2, 9.18, 2.26], "N21": [7.0, 2.75, 9.11], "N22": [5.1, 4.14, 2.03], "N23": [2.23, 5.58, 9.17], "N24": [4.67, 9.85, 10.13], "N25": [9.68, 6.85, 2.06], "N26": [2.04, 5.26, 6.29], "N27": [10.22, 7.36, 10.27], "N28": [6.91, 11.38, 7.78], "N29": [9.02, 3.53, 5.25], "N30": [5.99, 0.71, 10.44], "N31": [1.25, 2.93, 7.61], "N32": [9.37, 4.76, 0.18], "N33": [6.93, 4.03, 6.92], "N34": [4.03, 9.88, 7.51], "N35": [10.29, 5.86, 4.64], "N36": [5.71, 10.43, 1.79], "N37": [9.92, 0.91, 4.51], "N38": [3.99, 7.01, 7.16], "N39": [10.77, 8.49, 4.27], "N40": [1.44, 8.73, 6.78], "O41": [5.97, 8.06, 5.44], "O42": [4.52, 6.98, 10.51], "O43": [7.49, 5.12, 2.25], "O44": [2.63, 1.54, 3.88], "O45": [8.59, 0.45, 9.8], "O46": [7.48, 9.78, 0.13], "O47": [3.98, 4.35, 7.9], "O48": [4.36, 6.35, 4.48], "O49": [6.58, 3.48, 4.19], "O50": [6.21, 7.43, 2.85], "O51": [7.31, 10.29, 3.91], "O52": [8.21, 5.63, 8.79], "O53": [10.8, 1.52, 9.41], "O54": [7.52, 6.92, 0.5], "O55": [7.28, 5.79, 4.95], "O56": [7.12, 2.6, 1.53], "O57": [4.32, 2.18, 9.01], "O58": [5.87, 4.69, 10.51], "O59": [2.36, 0.46, 9.53], "O60": [0.76, 3.68, 10.27], "O61": [2.21, 8.35, 9.6], "O62": [2.5, 11.21, 5.72], "O63": [3.27, 2.7, 5.91], "O64": [0.99, 5.91, 0.66], "O65": [4.84, 1.06, 6.47], "O66": [6.5, 8.06, 8.6], "O67": [8.31, 7.91, 4.08], "O68": [3.19, 10.23, 2.58], "O69": [10.83, 6.69, 7.71], "O70": [9.93, 1.3, 1.49], "O71": [3.46, 3.32, 0.24], "O72": [1.38, 2.49, 1.76], "O73": [0.21, 10.65, 8.16], "O74": [9.12, 9.87, 2.11], "O75": [4.37, 1.33, 1.89], "O76": [9.16, 8.94, 8.51], "O77": [7.44, 1.4, 5.53], "O78": [3.6, 6.52, 1.88], "O79": [3.47, 8.83, 5.09], "O80": [0.75, 3.29, 4.92], "O81": [4.76, 11.59, 4.2], "O82": [8.56, 10.22, 5.97], "O83": [10.22, 3.71, 2.81], "O84": [2.68, 4.52, 3.42], "O85": [9.56, 3.7, 8.35], "O86": [0.22, 10.55, 10.66], "O87": [1.2, 8.28, 1.44], "O88": [1.98, 7.05, 3.89], "O89": [0.59, 10.74, 3.11], "O90": [9.6, 1.49, 7.09], "Si91": [9.81, 7.2, 3.74], "Si92": [3.15, 6.04, 3.4], "Si93": [1.84, 3.57, 6.14], "Si94": [4.4, 7.53, 5.61], "Si95": [0.8, 0.15, 9.53], "Si96": [2.78, 9.71, 6.39], "Si97": [9.0, 1.84, 5.51], "Si98": [4.45, 11.24, 2.57], "Si99": [10.89, 7.21, 0.93], "Si100": [6.84, 7.2, 4.36], "Si101": [6.62, 3.7, 2.58], "Si102": [10.59, 2.44, 8.05], "Si103": [8.58, 5.79, 1.21], "Si104": [3.05, 5.69, 7.61], "Si105": [5.96, 10.59, 0.13], "Si106": [7.14, 1.05, 9.25], "Si107": [7.87, 4.06, 8.36], "Si108": [10.3, 4.21, 4.35], "Si109": [3.53, 1.07, 5.26], "Si110": [7.45, 4.24, 5.35], "Ag111": [4.44, 2.26, 3.77]}}, "gap_in_hse06_ev": 4.63, "gap_in_r2scan_ev": 3.72, "levels": [{"charges": "+3/+2", "above_valence_edge_in_hse06_ev": 0.23, "below_conduction_edge_in_hse06_ev": 4.4, "above_valence_edge_in_r2scan_ev": -0.43, "notes_on_hse06": ["Here a carrier lies mainly on the film's atoms beyond the defect's first neighbours at charge +3 and +2, in a trap that the film has anyway or that the defect made."]}, {"charges": "+2/+1", "above_valence_edge_in_hse06_ev": 0.63, "below_conduction_edge_in_hse06_ev": 4.01, "above_valence_edge_in_r2scan_ev": 0.09, "notes_on_hse06": ["Here a carrier lies mainly on the film's atoms beyond the defect's first neighbours at charge +2, in a trap that the film has anyway or that the defect made."]}, {"charges": "+1/0", "above_valence_edge_in_hse06_ev": 2.94, "below_conduction_edge_in_hse06_ev": 1.7, "above_valence_edge_in_r2scan_ev": 2.34}, {"charges": "0/−1", "above_valence_edge_in_hse06_ev": 3.16, "below_conduction_edge_in_hse06_ev": 1.48, "above_valence_edge_in_r2scan_ev": 2.51}], "vertical_levels": [{"from_charge": "+1", "to_charge": "0", "above_valence_edge_in_hse06_ev": 3.95, "below_conduction_edge_in_hse06_ev": 0.68}, {"from_charge": "0", "to_charge": "+1", "above_valence_edge_in_hse06_ev": 1.81, "below_conduction_edge_in_hse06_ev": 2.83}, {"from_charge": "0", "to_charge": "−1", "above_valence_edge_in_hse06_ev": 4.16, "below_conduction_edge_in_hse06_ev": 0.47}, {"from_charge": "−1", "to_charge": "0", "above_valence_edge_in_hse06_ev": 1.86, "below_conduction_edge_in_hse06_ev": 2.77}], "u_by_charge_in_hse06_ev": {"0": 0.22}, "states_in_hse06": [{"charge": "+3", "unpaired_electrons": 0, "carriers": "some trapped elsewhere in the film", "lowest_of_the_charges_tried_at_fermi_levels": "below 0.23 eV", "formation_energy_in_r2scan_ev": 0.83, "correction_included_in_hse06_ev": 1.94, "bonds_of_the_added_Ag": "O at 2.25, O at 2.25, O at 2.37, O at 2.49, Hf at 3.00 Å", "new_bonds_between_anions": ["N38–N40 at 1.59 Å"], "trapped_pairs": [{"what": "two holes, in a new bond", "mainly_on": [{"atom": "N38", "from_the_added_atom_angstrom": 4.3, "bonds": "N at 1.59, Si at 1.82, Si at 1.83, Hf at 2.36 Å"}, {"atom": "N40", "from_the_added_atom_angstrom": 5.5, "bonds": "N at 1.59, Si at 1.79, Hf at 2.27, Hf at 2.55 Å"}]}], "other_minima": [{"uncorrected_energy_over_this_in_hse06_ev": 0.31, "unpaired_electrons": 2}], "unpaired_electrons_tried_in_either_method": [0, 2], "starts": {"HSE06": 3, "r²SCAN": 22}, "largest_force_ev_per_angstrom": 0.029, "relaxed_positions_of_atoms_that_moved_over_0.15_angstrom": {"Hf6": [0.43, 8.45, 8.76], "Hf7": [5.3, 2.99, 7.47], "Hf12": [9.45, 10.89, 0.43], "Hf14": [4.47, 0.08, 8.83], "N24": [4.77, 9.86, 10.0], "N34": [4.5, 9.91, 7.26], "N38": [3.39, 7.37, 7.02], "N40": [2.16, 8.37, 6.89], "O41": [5.94, 7.87, 5.54], "O47": [4.05, 4.58, 7.78], "O49": [6.73, 3.44, 4.16], "O52": [8.37, 5.6, 8.81], "O53": [10.92, 1.31, 9.25], "O59": [2.49, 0.24, 9.26], "O66": [6.43, 7.78, 8.54], "O69": [10.83, 6.84, 7.62], "O73": [0.34, 10.4, 7.94], "O76": [9.13, 9.0, 8.67], "O79": [3.61, 8.95, 4.88], "O86": [0.26, 10.38, 10.43], "Si94": [4.34, 7.6, 5.48], "Si95": [0.93, -0.05, 9.31], "Si96": [3.13, 9.76, 6.31], "Si104": [2.86, 5.7, 7.58], "Ag111": [4.62, 3.99, 4.71]}}, {"charge": "+2", "unpaired_electrons": 1, "carriers": "some trapped elsewhere in the film", "lowest_of_the_charges_tried_at_fermi_levels": "above 0.23 eV and below 0.63 eV", "formation_energy_in_r2scan_ev": 0.39, "correction_included_in_hse06_ev": 1.02, "bonds_of_the_added_Ag": "O at 2.25, O at 2.27, O at 2.35, O at 2.49, Hf at 3.05 Å", "atoms_with_most_spin": [{"atom": "N40", "spin": 0.82, "from_the_added_atom_angstrom": 6.0, "bonds": "Si at 1.75, Hf at 2.21, Hf at 2.26 Å"}], "other_minima": [{"uncorrected_energy_over_this_in_hse06_ev": 2.26, "unpaired_electrons": 1}], "unpaired_electrons_tried_in_either_method": [1], "starts": {"HSE06": 3, "r²SCAN": 22}, "largest_force_ev_per_angstrom": 0.021, "relaxed_positions_of_atoms_that_moved_over_0.15_angstrom": {"Hf7": [5.37, 2.85, 7.5], "N34": [4.21, 9.89, 7.39], "N38": [3.8, 7.06, 7.09], "O59": [2.38, 0.34, 9.4], "O86": [0.21, 10.44, 10.52], "Si96": [2.92, 9.77, 6.34], "Ag111": [4.58, 4.05, 4.81]}}, {"charge": "+1", "unpaired_electrons": 0, "carriers": "on or beside the defect", "lowest_of_the_charges_tried_at_fermi_levels": "above 0.63 eV and below 2.94 eV", "formation_energy_in_r2scan_ev": 0.48, "correction_included_in_hse06_ev": 0.42, "bonds_of_the_added_Ag": "O at 2.26, O at 2.28, O at 2.36, O at 2.48, Hf at 3.05 Å", "unpaired_electrons_tried_in_either_method": [0, 2], "starts": {"HSE06": 1, "r²SCAN": 11}, "largest_force_ev_per_angstrom": 0.029, "relaxed_positions_of_atoms_that_moved_over_0.15_angstrom": {"Hf7": [5.36, 2.81, 7.5], "Ag111": [4.57, 4.06, 4.83]}}, {"charge": "0", "unpaired_electrons": 1, "carriers": "on or beside the defect", "lowest_of_the_charges_tried_at_fermi_levels": "above 2.94 eV and below 3.16 eV", "formation_energy_in_r2scan_ev": 2.82, "bonds_of_the_added_Ag": "O at 2.39, O at 2.51, O at 2.52, O at 2.53, Hf at 2.87 Å", "atoms_with_most_spin": [{"atom": "Ag111", "spin": 0.36}, {"atom": "Hf7", "spin": 0.22, "from_the_added_atom_angstrom": 2.9, "bonds": "O at 2.04, O at 2.07, O at 2.09, N at 2.10, N at 2.41, O at 2.62, Ag at 2.87 Å"}], "unpaired_electrons_tried_in_either_method": [1], "starts": {"HSE06": 1, "r²SCAN": 12}, "largest_force_ev_per_angstrom": 0.03, "relaxed_positions_of_atoms_that_moved_over_0.15_angstrom": {"N29": [9.11, 3.56, 5.38], "O49": [6.94, 3.39, 4.04], "O56": [7.19, 2.63, 1.38], "O63": [3.06, 2.54, 6.04], "Si101": [6.74, 3.7, 2.48], "Ag111": [4.66, 4.07, 4.83]}}, {"charge": "−1", "unpaired_electrons": 0, "carriers": "on or beside the defect", "lowest_of_the_charges_tried_at_fermi_levels": "above 3.16 eV", "formation_energy_in_r2scan_ev": 5.32, "correction_included_in_hse06_ev": -0.13, "bonds_of_the_added_Ag": "O at 2.50, O at 2.51, Si at 2.56, Hf at 2.76 Å", "unpaired_electrons_tried_in_either_method": [0], "starts": {"HSE06": 1, "r²SCAN": 14}, "largest_force_ev_per_angstrom": 0.025, "relaxed_positions_of_atoms_that_moved_over_0.15_angstrom": {"N29": [9.02, 3.56, 5.44], "N31": [1.14, 3.03, 7.72], "O43": [7.48, 5.18, 2.08], "O49": [7.25, 3.23, 3.81], "O55": [7.21, 5.66, 4.76], "O56": [7.28, 2.66, 1.18], "O63": [2.99, 2.49, 6.08], "O85": [9.55, 3.66, 8.5], "Si101": [6.83, 3.65, 2.35], "Si110": [7.29, 4.08, 5.29], "Ag111": [4.78, 3.98, 4.8]}}]}